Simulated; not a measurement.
{"formula": "Cs2La6N2Te7", "space_group": "C2/m", "property": "electric field gradients and quadrupole couplings", "method": {"name": "r²SCAN+rVV10", "program": "dft", "known_error": "In our tests on 74 crystals, 83 quadrupole couplings of various elements lay typically 10% from the measured ones, and within 25% four times in five, though small ones can be far off."}, "notes": ["The gradients are for atoms at rest. Vzz is the tensor's principal value of largest size. A coupling is the size of eQVzz/h, for the isotope's tabulated quadrupole moment Q (Stone, IAEA, INDC(NDS)-0833, 2021). A site's number counts its element's sites in the structure's order.", "Spin–orbit coupling is left out, which can move the gradients at and beside Te. In our tests it moved some heavy elements' by next to nothing, and Bi's in Bi₂Se₃ by over half.", "The remaining notes are on the crystal's structure and ground state.", "The gap in r²SCAN+rVV10 is typically 20 to 30% too narrow, by our tests.", "With spin–orbit coupling a gap in r²SCAN+rVV10 is usually too narrow, so it needn't be nearer the real one than the gap without."], "caution": "Some of these results are doubtful; see the notes after them.", "structure": {"cell": {"a": 24.828, "b": 4.473, "c": 11.769, "beta": 103.79}, "sites": [["Cs", "4i", 0.0655, 0, 0.7008], ["La", "4i", 0.1613, 0, 0.3987], ["La", "4i", 0.2154, 0, 0.1317], ["La", "4i", 0.4119, 0, 0.8622], ["N", "4i", 0.1371, 0, 0.2], ["Te", "2a", 0, 0, 0], ["Te", "4i", 0.2466, 0, 0.662], ["Te", "4i", 0.3384, 0, 0.0595], ["Te", "4i", 0.4299, 0, 0.5935]], "relaxed_in": "r²SCAN+rVV10", "starting_structure": "a guess, made by putting other elements into another crystal's structure, and relaxing or resizing it with learned potentials"}, "values": {"sites": {"Cs": {"Vzz_1e21_V_per_m2": -4.59, "asymmetry": 0.97, "isotope": "133Cs", "quadrupole_coupling_size_MHz": 0.381, "highest_NQR_line_MHz": 0.073}, "La1": {"Vzz_1e21_V_per_m2": -12.6, "asymmetry": 0.21, "isotope": "139La", "quadrupole_coupling_size_MHz": 62.8, "highest_NQR_line_MHz": 13.4}, "La2": {"Vzz_1e21_V_per_m2": -13.8, "asymmetry": 0.14, "isotope": "139La", "quadrupole_coupling_size_MHz": 68.8, "highest_NQR_line_MHz": 14.7}, "La3": {"Vzz_1e21_V_per_m2": -17.5, "asymmetry": 0.3, "isotope": "139La", "quadrupole_coupling_size_MHz": 87.2, "highest_NQR_line_MHz": 18.5}, "N": {"Vzz_1e21_V_per_m2": -1.62, "asymmetry": 0.66, "Vzz_axis": "at 31° to its shortest bond (to La)", "isotope": "14N", "quadrupole_coupling_size_MHz": 0.802, "highest_NQR_line_MHz": 0.733}, "Te1": {"Vzz_1e21_V_per_m2": -11.6, "asymmetry": 0.39}, "Te2": {"Vzz_1e21_V_per_m2": 2.18, "asymmetry": 0.4}, "Te3": {"Vzz_1e21_V_per_m2": -5.15, "asymmetry": 0.92}, "Te4": {"Vzz_1e21_V_per_m2": -6.69, "asymmetry": 0.38}}}, "ground_state": {"method": "r²SCAN+rVV10", "program": "dft", "energy_above_hull_meV_per_atom": 39, "magnetic_order": "none"}, "notes_on_the_results": {"notes": ["By Löwdin's projections, N's p orbital along the axis of Vzz holds 1.38 electrons, and the two across it 1.35 each on average. These counts move charge from anions to cations, so they compare only between sites with like neighbours, and to about 0.03 electron. In our tests an imbalance of under 0.2 electron followed the gradient poorly.", "Where the asymmetry is near 1, Vzz's sign and axis say little."]}, "run_times": {"this_property": ["r²SCAN+rVV10 single point with electric field gradients (17 atoms, 80 k-points): 35 s on 16 vCPUs (Intel Xeon).", "r²SCAN+rVV10 single point (17 atoms, 80 k-points): 47 s on 16 vCPUs (Intel Xeon).", "Together these used 22 vCPU-minutes."]}}